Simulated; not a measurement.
{"formula": "FeP3O9", "space_group": "P-1", "property": "band gap", "method": {"name": "HSE06, without phonons or spin–orbit coupling", "program": "dft", "known_error": "In our tests on 44 magnetic insulators of 3d metals, HSE06 missed the measured gap, mostly an edge of absorption, by 0.7 eV on average, and was usually too wide."}, "notes": ["Whether the gap is direct is judged in the zone of the magnetic cell, which is twice as large as the crystal's primitive cell and folds its bands.", "Excitations within a partly filled d shell can absorb light far below this gap.", "The remaining notes are on the crystal's structure and ground state.", "r²SCAN+U can choose the wrong magnetic order, or give one to a crystal that really has none."], "caution": "The crystal's structure or ground state is in some doubt; see the notes after the results.", "structure": {"cell": {"a": 6.573, "b": 6.822, "c": 7.269, "alpha": 102.44, "beta": 92.68, "gamma": 93.59}, "sites": [["Fe", "2i", 0.1585, 0.0991, 0.3584], ["P", "2i", 0.1422, 0.2109, 0.9488], ["P", "2i", 0.3326, 0.4475, 0.7051], ["P", "2i", 0.3353, 0.8889, 0.7037], ["O", "2i", 0.0525, 0.8534, 0.1706], ["O", "2i", 0.1265, 0.2497, 0.1576], ["O", "2i", 0.1689, 0.9202, 0.563], ["O", "2i", 0.1746, 0.3416, 0.5526], ["O", "2i", 0.2514, 0.4036, 0.902], ["O", "2i", 0.2878, 0.6818, 0.7547], ["O", "2i", 0.3023, 0.0409, 0.8977], ["O", "2i", 0.4488, 0.0769, 0.3393], ["O", "2i", 0.452, 0.5862, 0.3129]], "relaxed_in": "r²SCAN+U (U = 2.5 eV on Fe)", "starting_structure": "a calculated one from the Alexandria database"}, "values": {"band_gap_eV": 3.47, "gap_type": "indirect", "least_direct_gap_eV": 3.51, "sizes_of_the_largest_moments_within_atomic_spheres_μB": {"Fe": 4.05}}, "ground_state": {"method": "r²SCAN+U", "program": "dft", "energy_above_hull_meV_per_atom": 61, "band_gap_eV": 2.33, "magnetic_order": "antiferromagnetic"}, "notes_on_the_results": {"notes": ["The remaining notes are on the crystal's structure and ground state.", "The crystal lies 61 meV per atom above another structure of this formula, a measured one (COD 1520966) in space group Cc."]}, "run_times": {"this_property": ["HSE06 single point with band energies (52 atoms, 12 k-points, bands at 6 k-points, spin-polarised): 93 s on 32 vCPUs (Intel Xeon)."]}}